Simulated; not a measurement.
{"what": "the Zn 2p, Al 2p and O 1s XPS lines at a defect", "defect": "a vacancy of O", "place": "0.1 Å into the amorphous Al₂O₃ from interface 1, amorphous InGaZn₄O₇ under amorphous Al₂O₃", "stack": "amorphous Al₂O₃ on amorphous InGaZn₄O₇", "series": ["XPS lines: the O vacancy in a stack of amorphous Al₂O₃ on amorphous InGaZn₄O₇, by its depth at interface 1, amorphous InGaZn₄O₇ under amorphous Al₂O₃"], "model": "The clean cell has 273 atoms and is 11.0 × 11.0 Å in the plane. It repeats 14 Å of amorphous InGaZn₄O₇ and 11 Å of amorphous Al₂O₃, with no vacuum. The periodic stack has 14 Å of amorphous InGaZn₄O₇ and 11 Å of amorphous Al₂O₃, with two abrupt interfaces and no hydrogen. Both glasses were melted and quenched together, with walls to keep their cations from mixing, on the learned potential NEP89, and then annealed on the learned potential PET-MAD, while a restraint kept the layers from polarising along the normal. This one was chosen from 10 that r²SCAN relaxed, by their energies, gaps, built-in fields and odd coordinations. r²SCAN aged it by keeping whichever of 490 local disturbances lowered it, and relaxed its atoms and its period at a fixed area. The disorder of so small a cell leaves a built-in field of about 0.6 V/nm in the amorphous Al₂O₃, in r²SCAN. It is one model of many possible local structures.", "method": "XPS binding energies by ΔSCF in VASP 6.6.1, with plane waves to 420 eV and PAW potentials, in the screened hybrid HSE06, the meta-GGA r²SCAN and the GGA PBEsol, each self-consistent. A binding energy is the total energy with one core electron taken from one atom, less the ground state's, with the atoms held. The valence electrons relax about the hole. The hole is spherical and has no spin, and the other core electrons are frozen, so there are no multiplets, spin–orbit splittings, satellites or widths. The structures were relaxed beforehand in our DFT code's HSE06. The runs have the one k-point (¼, ¼, ¼). The electron leaves the cell, and the hole's periodic images are removed by this study's own solution of Komsa and Pasquarello's model, with the layers' calculated optical permittivities. That leaves a lone hole at its nearest interface, with the thick layer on each side going on for ever, and with any layer of under 8.5 Å between them as it is. No layer has free carriers. The defect has the lowest form that a search found near its site, from starts that were built by rule or proposed by learned potentials. It's named as it was built, and its bonds show what it became. Only a few of the added and near atoms have a hole. Most near ones were picked for a bond to an added atom or for the largest change of their potential in our DFT code, so they aren't typical. Each charge has the spin that a search for lower electronic states found in our DFT code, and keeps it with the hole. Of the charges that stayed at the defect, those given are up to three that HSE06 has lowest as the Fermi level crosses the upper half of the gap of amorphous InGaZn₄O₇, with the one at its top, and the neutral one of a bare O vacancy. None under −4 was tried, and those over +4 only for some impurities and added protons. The defect's own images are removed by that model too, with static permittivities, and its cell is lined up with the clean stack at the far atoms. The PAW files are Al_GW, Ga_d, In_d, O and Zn. VASP's warning from BRMIX comes once, as a charged cell's run starts from neutral atoms' densities, and is harmless there. Where mixing didn't settle, a run went on by direct minimisation, and any error from FEXCP is that first try's.", "known_errors": "Against measurements, this study's HSE06 values (r²SCAN's at metals) were off on average by 0.32 eV (28.4%) in 55 shifts of atoms at interfaces or defects (with the right sign in 50 of the 51 of 0.3 eV or more), 0.33 eV (12.1%) in 16 shifts between layers (with the right sign in 16 of the 16 of 0.3 eV or more) and 0.42 eV (42% of a typical shift of 1 eV) in 38 lines counted from another element's or from a metal's Fermi level. Our marks are 25% with nine right signs in ten for each of the first two groups, and 0.5 eV for the third. By those, the first misses. Without GeO₂'s values, whose miss led us to change Ge's PAW file, the first group was 0.29 eV (26.6%) off, and the first misses. 49 more measured values have no calculated one. A measured peak's assignment to a bonding is itself often inferred, and some were measured on another shell, as Ga's and Ge's 3d. Of the shifts in the first two groups, O's 12 were 0.50 eV (32.1%) off. As a test of the frozen core, HSE06's shifts between gas molecules were set against all-electron ΔSCF in PySCF: Zn 2p was, on average over 2 shifts, 0.07 eV (5%) too small; Al 2p was, on average over 2 shifts, 0.15 eV (12%) off; O 1s was, on average over 15 shifts, 0.02 eV (1%) off. In r²SCAN, a cell of twice the area moved six shifts in three clean stacks by up to 0.04 eV (4% of a shift of 1 eV), and a 4 × 4 mesh of k-points by up to 0.01. A shift between two layers includes this model's interface dipole. Its error can only be judged from the band offsets, which have the functional's own error too. Over this study's defects the size checks average 0.02, 0.03 and 0.07 eV at charges 0, ±1 and ±2 (about 9, 3 and 6% of the initial-state changes), though far-reaching forms have none. At ±3 and ±4, where few have one, the correction for the defect's images averages 0.4 eV (25%). No higher charge has one, so those are the least sure. ", "notes": ["With the defect in charge +2, 6 bonds beyond the defect's own atoms have formed or broken, so the changes include a rearrangement of the stack.", "With the defect in charge 0, 7 bonds beyond the defect's own atoms have formed or broken, so the changes include a rearrangement of the stack."], "conventions": "A shift is positive where the binding energy is higher, and counts from a layer's mean line in the clean stack: Zn 2p and O 1s from that of the amorphous InGaZn₄O₇ and Al 2p and O 1s from that of the amorphous Al₂O₃. A mean line is that of the layer's regular inner atoms, with their mean initial state and the mean screening of up to three of them. A shift's initial-state part is that of the core's Kohn–Sham level in the ground state, and its final-state part is the rest, which comes from how the hole is screened. Where both layers have an element, each atom's shift counts from the layer in which it lies. No shift between the two layers is given, since this model's interface dipole is probably far from a real stack's. Each binding energy is calculated as a difference from the same line in a gas, and put on an absolute scale by the measured Zn 2p₃/₂ at 1029.1 eV in Zn (as given in J. Chem. Phys., 68, 696, 1978), Al 2p at 79.33 eV in Al(C₅H₇O₂)₃ (as given in Schaaf, Lawrence Berkeley Laboratory preprint LBL-4176, 1975, on an old scale that is probably about 0.2 eV low) and O 1s at 539.9 eV in H₂O (as given in Huang, J. Chem. Theory Comput., 20, 7990, 2024). A shift uses no measured value. The valence edge of amorphous InGaZn₄O₇ is its bulk's, at the layer's middle in the clean stack, in each functional's own bands, and a crystal's includes spin–orbit coupling. Its distance from this cell's last filled level is our DFT code's, with r²SCAN's for PBEsol. A measurement from the Fermi level is higher by that level's height over the edge. An IAO charge is an atom's charge in our DFT code's intrinsic atomic orbitals, in HSE06, without the hole. Atoms keep their numbers in the clean stack. A depth counts from the plane that divides two layers, which an interface's own atoms can lie on either side of. Interface 1 is amorphous InGaZn₄O₇ under amorphous Al₂O₃. Interface 2 is amorphous InGaZn₄O₇ over amorphous Al₂O₃. Added atoms follow the last. A change is an atom's binding energy with the defect, less its own in the clean stack. Places in Å count from the defect's centre, with z across the layers.", "mean_lines_of_the_clean_stack": [{"line": "Zn 2p", "layer": "amorphous InGaZn₄O₇", "inner_atoms": 23, "of_which_a_hole_counts_in_the_mean": 3, "shift_eV": "the zero", "Zn 2p₃/₂ binding energy from the valence edge of amorphous InGaZn₄O₇, eV": {"HSE06": 1019.21, "r²SCAN": 1019.88, "PBEsol": 1019.96}, "part of the line that is screening by the other layers, in the continuum model, eV": 0.03}, {"line": "O 1s", "layer": "amorphous InGaZn₄O₇", "inner_atoms": 42, "of_which_a_hole_counts_in_the_mean": 3, "shift_eV": "the zero", "O 1s binding energy from the valence edge of amorphous InGaZn₄O₇, eV": {"HSE06": 527.95, "r²SCAN": 528.76, "PBEsol": 529.07}, "part of the line that is screening by the other layers, in the continuum model, eV": 0.03}, {"line": "Al 2p", "layer": "amorphous Al₂O₃", "inner_atoms": 26, "of_which_a_hole_counts_in_the_mean": 3, "shift_eV": "the zero", "Al 2p binding energy on a scale that puts the mean O 1s line of the amorphous Al₂O₃ at 531 eV, eV": {"HSE06": 74.61, "r²SCAN": 74.56, "PBEsol": 74.47}, "standard_deviation_of_their_initial_state_shifts_in_PBEsol_eV": 0.28, "slope_of_the_layer's_initial_state_shifts_along_z_in_PBEsol_eV_per_nm": 0.39, "part of the line that is screening by the other layers, in the continuum model, eV": -0.05}, {"line": "O 1s", "layer": "amorphous Al₂O₃", "inner_atoms": 34, "of_which_a_hole_counts_in_the_mean": 3, "shift_eV": "the zero", "slope_of_the_layer's_initial_state_shifts_along_z_in_PBEsol_eV_per_nm": 0.39, "part of the line that is screening by the other layers, in the continuum model, eV": -0.05}], "the_same_atoms_in_the_clean_stack": [{"atom": "Zn34", "place": "at interface 1", "bonds_angstrom": {"O203": 1.957, "O255": 1.977, "O215": 2.06, "O222": 2.096, "O248": 2.294}, "iao_charge": 1.54, "Zn 2p shift, eV": {"r²SCAN": 0.26}, "parts_of_PBEsol's_shift_eV": {"initial_state": -0.02, "final_state": 0.25}}, {"atom": "Al146", "place": "0.1 Å into the amorphous InGaZn₄O₇ from interface 1", "bonds_angstrom": {"O245": 1.779, "O255": 1.802, "O269": 1.892, "O101": 1.967, "O78": 2.028}, "iao_charge": 1.25, "Al 2p shift, eV": {"PBEsol": 0.1}, "parts_of_PBEsol's_shift_eV": {"initial_state": 0.37, "final_state": -0.27}}, {"atom": "O104", "place": "0.3 Å into the amorphous Al₂O₃ from interface 1", "bonds_angstrom": {"Al186": 1.731, "Zn38": 1.875, "Ga9": 2.21, "Zn24": 2.286}, "iao_charge": -1.06, "O 1s shift, eV": {"HSE06": -0.61, "r²SCAN": -0.62, "PBEsol": -0.57}, "parts_of_PBEsol's_shift_eV": {"initial_state": 0.12, "final_state": -0.69}}, {"atom": "O273", "place": "2.2 Å into the amorphous Al₂O₃ from interface 1", "bonds_angstrom": {"Al179": 1.791, "Al186": 1.814, "Al144": 1.884, "Zn24": 2.188}, "iao_charge": -0.93, "O 1s shift, eV": {"HSE06": 0.48, "r²SCAN": 0.47, "PBEsol": 0.44}, "parts_of_PBEsol's_shift_eV": {"initial_state": 0.52, "final_state": -0.08}}], "with_the_defect": [{"charge": "+2", "net_spin_moment_mu_B": 0, "Fermi levels at which our DFT code's HSE06 has it lowest of the charges that stayed at the defect, in eV over the valence edge of amorphous InGaZn₄O₇ where that layer comes nearest, in a gap of 2.47 eV": [0.0, 2.47], "place": "0.1 Å into the amorphous Al₂O₃ from interface 1", "new_bonds_angstrom": {"Zn34–O143": 2.1, "O87–Al192": 1.99, "O101–Al186": 1.86, "O104–Al146": 1.98, "Al179–O230": 1.93}, "broken_bonds_angstrom": {"Ga9–O104": 3.36, "In15–O143": 2.53, "Zn34–O222": 2.64, "O101–Al144": 2.99, "Al181–O230": 3.17}, "atoms_with_a_hole": [{"atom": "Zn34", "which": "2.1 Å from the defect's centre", "place": "0.3 Å into the amorphous InGaZn₄O₇ from interface 1", "bonds_angstrom": {"O203": 1.894, "O215": 1.976, "O143": 2.099, "O248": 2.205}, "iao_charge": 1.52, "Zn 2p shift, eV": {"HSE06": 1.6, "r²SCAN": 1.55, "PBEsol": 1.39}, "parts_of_PBEsol's_shift_eV": {"initial_state": 1.39, "final_state": 0.0}, "change_eV": {"HSE06": 1.37, "r²SCAN": 1.28, "PBEsol": 1.16}, "parts_of_PBEsol's_change_eV": {"initial_state": 1.41, "final_state": -0.25}}, {"atom": "Al146", "which": "2.0 Å from the defect's centre", "place": "at interface 1", "bonds_angstrom": {"O269": 1.797, "O245": 1.83, "O78": 1.955, "O101": 1.968, "O104": 1.983}, "iao_charge": 1.24, "Al 2p shift, eV": {"HSE06": 1.06, "r²SCAN": 0.97, "PBEsol": 0.88}, "parts_of_PBEsol's_shift_eV": {"initial_state": 1.22, "final_state": -0.34}, "change_eV": {"HSE06": 0.91, "r²SCAN": 0.86, "PBEsol": 0.78}, "parts_of_PBEsol's_change_eV": {"initial_state": 0.85, "final_state": -0.07}}, {"atom": "O104", "which": "2.2 Å from the defect's centre", "place": "0.3 Å into the amorphous Al₂O₃ from interface 1", "bonds_angstrom": {"Al186": 1.855, "Al146": 1.983, "Zn38": 2.027, "Zn24": 2.051}, "iao_charge": -1.07, "O 1s shift, eV": {"HSE06": 0.4, "r²SCAN": 0.33, "PBEsol": 0.31}, "parts_of_PBEsol's_shift_eV": {"initial_state": 1.06, "final_state": -0.75}, "change_eV": {"HSE06": 1.0, "r²SCAN": 0.95, "PBEsol": 0.88}, "parts_of_PBEsol's_change_eV": {"initial_state": 0.94, "final_state": -0.06}}, {"atom": "O273", "which": "2.4 Å from the defect's centre", "place": "2.0 Å into the amorphous Al₂O₃ from interface 1", "bonds_angstrom": {"Al144": 1.721, "Al179": 1.865, "Al186": 1.88, "Zn24": 2.084}, "iao_charge": -0.95, "O 1s shift, eV": {"HSE06": 0.87, "r²SCAN": 0.82, "PBEsol": 0.77}, "parts_of_PBEsol's_shift_eV": {"initial_state": 0.83, "final_state": -0.06}, "change_eV": {"HSE06": 0.39, "PBEsol": 0.33}, "parts_of_PBEsol's_change_eV": {"initial_state": 0.31, "final_state": 0.02}}], "near_atoms_angstrom": {"Al146": [-1.12, 1.69, -0.12], "Zn34": [1.68, -1.18, -0.46], "O104": [-2.16, 0.02], "Zn24": [-1.22, -1.8, -0.02], "O273": [-0.74, -1.18, 1.91], "O228": [1.46, 0.94, 1.73], "O78": [-1.0, 1.26, -2.03], "Al144": [0.77, -0.54, 2.43], "O203": [0.5, -2.6, -0.04], "O101": [-1.24, 1.6, 1.84], "O143": [1.09, -1.15, -2.48], "Al186": [-2.2, 0.0, 1.97], "O245": [0.14, 3.01, -0.26], "Zn53": [0.79, 0.73, -3.07], "O222": [2.24, -1.4, 2.1], "O237": [-2.02, -1.88, -2.07], "O215": [3.43, -0.43, 0.06]}, "PBEsol's initial-state changes of the near atoms' lines, with no hole, eV": {"Al146 2p": 0.85, "Zn34 2p": 1.41, "O104 1s": 0.94, "Zn24 2p": 0.9, "O273 1s": 0.31, "O228 1s": 1.44, "O78 1s": 0.47, "Al144 2p": 0.14, "O203 1s": 1.11, "O101 1s": 0.8, "O143 1s": 0.72, "Al186 2p": 0.49, "O245 1s": 0.47, "Zn53 2p": 0.44, "O222 1s": 0.63, "O237 1s": 0.65, "O215 1s": 0.7}}, {"charge": "0", "net_spin_moment_mu_B": 0, "Fermi levels at which our DFT code's HSE06 has it lowest of the charges that stayed at the defect, in eV over the valence edge of amorphous InGaZn₄O₇ where that layer comes nearest, in a gap of 2.47 eV": "none", "place": "0.1 Å into the amorphous Al₂O₃ from interface 1", "new_bonds_angstrom": {"Zn34–O143": 2.15, "Zn34–Al146": 2.77, "O87–Al192": 2.06, "O101–Al186": 1.88, "Al179–O230": 1.96}, "broken_bonds_angstrom": {"Ga9–O104": 2.77, "Zn34–O215": 3.03, "Zn34–O222": 3.2, "Zn34–O248": 3.25, "Zn38–O269": 2.77, "O101–Al144": 2.56, "O101–Al149": 2.65, "Al181–O230": 3.11}, "atoms_with_a_hole": [{"atom": "Zn34", "which": "1.2 Å from the defect's centre", "place": "0.6 Å into the amorphous InGaZn₄O₇ from interface 1", "bonds_angstrom": {"O203": 2.0, "O143": 2.152, "Al146": 2.766}, "bond_angles_degrees": [90, 118, 131], "iao_charge": 0.99, "Zn 2p shift, eV": {"HSE06": 0.01, "PBEsol": 0.13}, "parts_of_PBEsol's_shift_eV": {"initial_state": 0.85, "final_state": -0.72}, "change_eV": {"HSE06": -0.22, "PBEsol": -0.09}, "parts_of_PBEsol's_change_eV": {"initial_state": 0.87, "final_state": -0.96}}, {"atom": "Al146", "which": "1.9 Å from the defect's centre", "place": "0.1 Å into the amorphous InGaZn₄O₇ from interface 1", "bonds_angstrom": {"O245": 1.818, "O269": 1.846, "O101": 1.948, "O78": 2.09, "Zn34": 2.766}, "iao_charge": 0.83, "parts_of_PBEsol's_shift_eV": {"initial_state": 0.64, "final_state": -0.87}, "change_eV": {"HSE06": -0.5, "r²SCAN": -0.46, "PBEsol": -0.34}, "parts_of_PBEsol's_change_eV": {"initial_state": 0.28, "final_state": -0.62}}, {"atom": "O104", "which": "2.8 Å from the defect's centre", "place": "0.4 Å into the amorphous Al₂O₃ from interface 1", "bonds_angstrom": {"Al186": 1.775, "Zn38": 1.875, "Zn24": 2.023}, "bond_angles_degrees": [93, 115, 150], "iao_charge": -1.13, "O 1s shift, eV": {"HSE06": -1.12, "r²SCAN": -1.09, "PBEsol": -0.97}, "parts_of_PBEsol's_shift_eV": {"initial_state": -0.1, "final_state": -0.87}, "change_eV": {"HSE06": -0.51, "r²SCAN": -0.47, "PBEsol": -0.39}, "parts_of_PBEsol's_change_eV": {"initial_state": -0.22, "final_state": -0.17}}, {"atom": "O273", "which": "2.4 Å from the defect's centre", "place": "2.1 Å into the amorphous Al₂O₃ from interface 1", "bonds_angstrom": {"Al144": 1.742, "Al179": 1.82, "Al186": 1.913, "Zn24": 2.048}, "iao_charge": -0.96, "O 1s shift, eV": {"HSE06": -0.05, "r²SCAN": -0.04, "PBEsol": 0.02}, "parts_of_PBEsol's_shift_eV": {"initial_state": 0.24, "final_state": -0.22}, "change_eV": {"HSE06": -0.52, "r²SCAN": -0.51, "PBEsol": -0.42}, "parts_of_PBEsol's_change_eV": {"initial_state": -0.28, "final_state": -0.14}}], "near_atoms_angstrom": {"Zn34": [0.7, -0.6, -0.7], "Al146": [-0.86, 1.63, -0.2], "Al144": [0.64, -0.29, 2.18], "Zn24": [-1.35, -1.9, 0.08], "O273": [-0.81, -1.23, 1.94], "O101": [-1.26, 1.36, 1.69], "O203": [0.44, -2.52, -0.18], "O228": [1.6, 1.17, 1.83], "O104": [-2.75, -0.45], "O78": [-1.09, 1.35, -2.26], "Al186": [-2.38, -0.14, 1.93], "O245": [0.24, 3.08, -0.32], "O143": [0.96, -1.2, -2.75], "O222": [2.12, -1.27, 2.09], "Zn53": [0.7, 0.77, -3.09], "O269": [-2.52, 2.43], "O237": [-2.12, -1.88, -2.16]}, "PBEsol's initial-state changes of the near atoms' lines, with no hole, eV": {"Zn34 2p": 0.87, "Al146 2p": 0.28, "Zn24 2p": 0.54, "O273 1s": -0.28, "O101 1s": 0.19, "O228 1s": 0.73, "O104 1s": -0.22, "O78 1s": 0.03, "Al186 2p": -0.42, "O245 1s": 0.05, "O143 1s": 0.31, "O222 1s": -0.13, "O269 1s": -0.83, "O237 1s": 0.0}}], "agreement_of_the_functionals_on_the_changes": {"margin": 0.1, "all methods": {"on_each_atom's_sign": {"agree": 7, "disagree": 0, "too_close_to_tell": 1}, "on_each_pair's_order": {"agree": 24, "disagree": 0, "too_close_to_tell": 4}}, "r²SCAN against HSE06": {"on_each_atom's_sign": {"agree": 8, "disagree": 0}, "on_each_pair's_order": {"agree": 24, "disagree": 0, "too_close_to_tell": 4}, "mean_difference": -0.00875, "mean_absolute_difference_as_percent_of_the_mean_size": 7.2, "mean_absolute_difference_in_changes_between_atoms_as_percent_of_their_mean_size": 7.4}, "PBEsol against HSE06": {"on_each_atom's_sign": {"agree": 7, "disagree": 0, "too_close_to_tell": 1}, "on_each_pair's_order": {"agree": 24, "disagree": 0, "too_close_to_tell": 4}, "mean_difference": -0.00125, "mean_absolute_difference_as_percent_of_the_mean_size": 19.0, "mean_absolute_difference_in_changes_between_atoms_as_percent_of_their_mean_size": 18.6}}, "median minutes for one hole on 32 CPUs, with each functional starting from the last one's orbitals": {"PBEsol": 6.6, "r²SCAN": 5.0, "HSE06": 52.8}, "run_times": ["single points of the ground state in VASP, in PBEsol, then r²SCAN, then HSE06, 3 runs (272 to 273 atoms): 3,370 to 5,150 s each on 32 vCPUs (AMD EPYC).", "single points with a core hole in VASP, in PBEsol, then r²SCAN, then HSE06, 24 runs (272 to 273 atoms): 2,968 to 10,407 s each on 32 vCPUs (AMD EPYC, Intel Xeon)."]}